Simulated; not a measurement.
{"formula": "Sc2TiNiIr2Al3", "space_group": "Amm2", "property": "relaxed structure and formation energy", "method": {"name": "r²SCAN", "program": "dft", "known_error": "On alloys and other crystals with few anions or none in our tests, it missed measured formation enthalpies by 0.05 eV per atom and volumes by 1.5% on average. Its competing phases and elements may have used any of our builds. Put on one zero, their energies agreed within 0.13 meV per atom in nine of ten, but about one magnetic run in fifty ended in another state."}, "notes": ["A learned potential took the relaxation's first steps, and DFT finished it. No distortion of lower symmetry was looked for, except any that an order of spins or orbitals brings, so the crystal may be unstable against one.", "The values with spin–orbit coupling rest on a further run, with no atom moved. All the others leave it out.", "The hull is built from a list of measured and predicted phases of these elements, in the same method. Most of those were relaxed by a learned potential and then loosely by DFT, which in a few left the potential's cell as it was.", "In our tests the cohesive energies of 22 transition metals missed by 0.4 eV per atom on average, and a compound carries its elements' errors in proportion.", "The states at the Fermi level are averaged over about 0.1 eV.", "A label such as Al1 counts that element's sites, in the structure's order.", "Our list of phases has no other structure of this formula, so none was compared."], "values": {"formation_energy_eV_per_atom": -0.852, "energy_above_hull_meV_per_atom": 89, "cohesive_energy_eV_per_atom": 5.56, "band_gap_eV": 0.0, "states_at_fermi_level_per_eV_per_atom": 0.49, "unenhanced_sommerfeld_coefficient_mJ_per_K2_per_mol_of_atoms": 1.17, "density_g_per_cm3": 7.72, "volume_Å3_per_atom": 15.81, "magnetic_order": "none", "formation_energy_with_spin_orbit_eV_per_atom": -0.849, "band_gap_with_spin_orbit_eV": 0.0, "states_at_fermi_level_with_spin_orbit_per_eV_per_atom": 0.48, "dimensions_of_bonding": 3, "is_polar": true, "nearest_neighbours_Å": {"Ni–Al": 2.41, "Ti–Ir": 2.61, "Sc–Ir": 2.75}, "neighbours": {"Sc": "4 Ir (2 at 2.75 and 2 at 2.79 Å), 1 Ni at 2.87 Å, 6 Al (2 at 2.94, 2 at 2.97 and 2 at 3.01 Å) and 2 Sc at 3.19 Å", "Ti": "4 Ir at 2.61 Å, 1 Ni at 2.84 Å, 6 Al (4 at 2.93 and 2 at 3.00 Å) and 2 Ti at 3.19 Å", "Ni": "6 Al (4 at 2.41 and 2 at 2.46 Å), 1 Ti at 2.84 Å and 2 Sc at 2.87 Å", "Ir": "2 Ti at 2.61 Å, 3 Al (1 at 2.64, 1 at 2.68 and 1 at 2.85 Å), 4 Sc (2 at 2.75 and 2 at 2.79 Å) and 2 Ir at 3.19 Å", "Al1": "2 Ni at 2.46 Å, 2 Ir at 2.64 Å, 4 Sc at 2.97 Å, 2 Ti at 3.00 Å and 4 Al (2 at 3.19 and 2 at 3.21 Å)", "Al2": "2 Ni at 2.41 Å (83° apart), 2 Ir at 2.68 and 2.85 Å, 2 Ti at 2.93 Å and 4 Sc (2 at 2.94 and 2 at 3.01 Å)"}, "shortest_distances_of_other_pairs_Å": {"Al–Al": 3.11, "Ni–Ni": 3.19, "Sc–Ti": 3.74}, "lowest_mixture_of_other_formulas": [{"formula": "Sc6Ir5Al7", "space_group": "P6_3/mcm", "share_of_atoms": 0.615, "formation_energy_eV_per_atom": -1.045, "structure_is_from": "OQMD"}, {"formula": "Ni2TiAl", "space_group": "Fm-3m", "share_of_atoms": 0.222, "formation_energy_eV_per_atom": -0.636, "structure_is_from": "the Materials Project"}, {"formula": "Ti13Ir8Al9", "space_group": "R3m", "share_of_atoms": 0.128, "formation_energy_eV_per_atom": -0.921, "structure_is_by_analogy": true}, {"formula": "ScIr", "space_group": "Pm-3m", "share_of_atoms": 0.034, "formation_energy_eV_per_atom": -1.122, "structure_is_from": "the Materials Project"}], "energy_above_that_mixture_meV_per_atom": 89}, "structure": {"cell": {"a": 3.185, "b": 12.319, "c": 7.255}, "sites": [["Sc", "4d", 0, 0.2009, 0], ["Ti", "2a", 0, 0, 0.4089], ["Ni", "2a", 0, 0, 0.8008], ["Ir", "4e", 0.5, 0.1569, 0.3065], ["Al", "2b", 0.5, 0, 0.0584], ["Al", "4e", 0.5, 0.1261, 0.6715]], "relaxed_in": "r²SCAN", "before_relaxation": {"source": "a calculated one from the Open Quantum Materials Database", "space_group": "Amm2", "cell": {"a": 3.191, "b": 12.37, "c": 7.286}, "sites": [["Sc", "4d", 0, 0.2005, 0], ["Ti", "2a", 0, 0, 0.4099], ["Ni", "2a", 0, 0, 0.8008], ["Ir", "4e", 0.5, 0.1571, 0.3065], ["Al", "2b", 0.5, 0, 0.0597], ["Al", "4e", 0.5, 0.1272, 0.6712]]}}, "notes_on_the_results": {"notes": ["The formation energy is relative to hcp Sc (ferromagnetic in r²SCAN, unlike the real metal; the moments lower that metal by about 40 meV per Sc atom), ω-Ti (lower in r²SCAN than its usual form), ferromagnetic fcc Ni, fcc Ir and fcc Al.", "No lower state came from starting with parallel or opposed spins."]}, "run_times": {"relaxation_and_ground_state": ["The learned potential PET-OMat, first guess at the structure, which DFT may not use (9 atoms): 9 s on 4 vCPUs (AMD EPYC).", "r²SCAN single point, 10 runs (9 atoms): from 12 s (256 k-points, light settings) to 30 s (600 k-points) on 4 vCPUs (AMD EPYC), summing to 3.1 min.", "r²SCAN single point, 5 runs (18 atoms, spin-polarised, light settings): from 12 s (128 k-points) to 31 s (192 k-points) on 16 vCPUs (AMD EPYC), summing to 1.8 min.", "r²SCAN relaxation (9 atoms, 240 k-points, 5 steps): 10 s on 16 vCPUs (AMD EPYC).", "r²SCAN single point with band energies (9 atoms, 288 k-points, bands at 256 k-points): 10 s on 16 vCPUs (AMD EPYC).", "r²SCAN single point with density of states (9 atoms, 144 k-points, 1,152-point k-mesh for the density of states): 8 s on 16 vCPUs (AMD EPYC).", "r²SCAN+SOC single point with density of states (9 atoms, 144 k-points, 1,152-point k-mesh for the density of states): 37 s on 16 vCPUs (AMD EPYC).", "Together these used 60 vCPU-minutes."]}}